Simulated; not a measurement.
{"material": "amorphous Al₀.₇P₀.₃O₁.₃₁N₀.₃₃ on GaN", "family": "amorphous insulators on GaN and silicon carbide", "design": {"channel": "GaN", "host": "Al", "guest": "P", "share": 0.3, "nitrogen": 0.2}, "what": "band alignment of amorphous Al₀.₇P₀.₃O₁.₃₁N₀.₃₃ on GaN(0001)", "method": "The line-up is the mean of 10 stacks in r²SCAN, and the insulator's edges are the median of 5 vibrating cells in dielectric-dependent PBE0. All were quenched with the learned potential PET-MAD. The channel's edges are HSE06's, with spin–orbit coupling. The code is our DFT code, but for the channel's lattice and spin–orbit shift and the permittivity, which are VASP's. The interfaces are abrupt, with no interlayer. A stack has a gap if r²SCAN gives it over 0.3 eV at its one k-point. The others are averaged in, and the barriers are unsound if they are the majority. The optical permittivity is from r²SCAN in VASP.", "check_against_measurements": {"summary": "Barriers for holes were compared with 18 photoemission values from three groups, mostly of simple oxides on GaN. A change of insulator within one group's values was 0.63 eV off, against 1.03 eV for predicting no change, but among the metal oxides alone it was hardly better than predicting no change. Barriers for electrons failed the same check (1.6 eV off, no better than no change), and oxynitrides, the interface's own dipole and the other properties are unchecked.", "properties": {"barrier for holes": {"bar": "missed, with an error in a change of 0.63 eV, where 0.5 was allowed and predicting no change gives 1.03", "least_change_taken_as_resolved": "0.65 eV"}}, "failed": {"barrier for electrons": "an error in a change of 1.63 eV, against a bar of 0.50 and 1.60 for predicting no change"}}, "known_limit": "Against 12 measured cases on GaN and SiC, ten of this method's conduction edges were within about 0.8 eV, as often high as low. MgO's was about 3 eV too low, and that of an oxide of Al and Ti 1.5 eV too high. So a change in the barrier for electrons between insulators was no better than predicting none.", "caveats": ["By our own rule, a cell is partly crystallised if its cations' strongest Bragg peak is over half a perfect crystal's. Glassy ones have 0.15 to 0.4 of it, and some lie between.", "The hybrid's gaps of these glasses can miss those of real films by about 2 eV either way. Silica's is 9.9 eV against a measured 8.9 (Afanas'ev and Stesmans, 2000), and MgO's barriers on GaN are 2.3 eV for holes and 0.1 for electrons, against a measured 1.2 and 2.8 (Supardan and colleagues, 2019)."], "against_photoemission": "This very pair wasn't compared. In the check's Al₂O₃ on GaN, the insulator's conduction edge over the channel's valence edge is 0.13 eV above the median of 3 series of measurements (whose values span 0.8 eV), and the barrier for holes is within 0.1 eV of the median of 2 series of measurements (whose values span 0.8 eV). Nitrogen moves the valence edge, and this design may miss by another amount.", "percent_of_stacks_with_a_gap": 70.0, "channel_gap_ev": 3.154, "values": {"electron_barrier_ev": 3.023, "hole_barrier_ev": 0.644, "insulator_gap_ev": 6.821, "density_g_cm3": 2.56, "optical_permittivity": 2.564}, "standard_errors_of_sampling": {"electron_barrier_ev": 0.215, "hole_barrier_ev": 0.194, "insulator_gap_ev": 0.18, "density_g_cm3": 0.039, "optical_permittivity": 0.03}, "partly_crystallised_but_counted_with_the_rest": {"stacks": "0 of 10", "cells_of_the_glass": "0 of 5"}, "definitions": "The barrier for holes is the channel's valence edge less the insulator's, and that for electrons is the insulator's conduction edge less the channel's. By our own rule, the glass's valence edge passes over one filled level for every 20 anions, which in oxides usually puts it 0.2 to 0.7 eV under the highest, and with nitrogen can put it further. Its conduction edge passes over up to as many empty levels that are spread over fewer than ten atoms.", "run_times": ["r²SCAN and HSE06 on the channel's crystal in our DFT code (4 atoms): 11 s on 16 vCPUs (Intel Xeon).", "melt, quench and vibrations of the glass with PET-MAD, 6 runs (124 atoms): 2,501 to 3,878 s each on 4 vCPUs (AMD EPYC).", "r²SCAN relaxation of the glass in our DFT code, with no result: 490 s on 16 vCPUs (AMD EPYC).", "r²SCAN relaxation of the glass in our DFT code, 5 runs (124 atoms): 137 to 639 s each on 16 vCPUs (AMD EPYC, Intel Xeon).", "levels of the glass in our DFT code, once with HSE06 and twice with dielectric-dependent PBE0, 5 runs (124 atoms): 275 to 409 s each on 16 vCPUs (AMD EPYC, Intel Xeon).", "melt and quench of the insulator on the channel with PET-MAD, 10 runs (308 atoms): 1,383 to 1,779 s each on 16 vCPUs (AMD EPYC, Intel Xeon).", "r²SCAN relaxation of the stack in our DFT code, 10 runs (398 atoms): 393 to 882 s each on 16 vCPUs (AMD EPYC, Intel Xeon)."]}